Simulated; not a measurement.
{"formula": "CaCu3Ti4O12", "space_group": "Im-3", "property": "effective masses", "method": {"name": "r²SCAN without spin–orbit coupling or phonons, as the bare bands' conductivity masses, averaged over each edge's carriers at 300 K", "program": "The DFT code and BoltzTraP2 26.3.1", "known_error": "We have no test on magnets, whose masses depend strongly on the functional."}, "notes": ["The distance to the next band is the least at one k-point, among the states within 0.1 eV of the edge.", "The moments are held in their order, which a real crystal may have lost at 300 K. Another order, even of nearly the same energy, can halve or double a heavy mass.", "The remaining notes are on the crystal's structure and ground state.", "r²SCAN can choose the wrong magnetic order, or give one to a crystal that really has none."], "caution": "Some of these results are doubtful; see the notes after them.", "values": {"electron_mass_mₑ": 2.0, "electron_density_of_states_mass_mₑ": 6.9, "effective_density_of_conduction_states_at_300_K_per_cm3": 4.5e+20, "distance_to_the_next_conduction_band_of_its_spin_eV": 0.03, "hole_mass_mₑ": 2.8, "hole_density_of_states_mass_mₑ": 6.9, "effective_density_of_valence_states_at_300_K_per_cm3": 4.5e+20, "distance_to_the_next_valence_band_of_its_spin_eV": 0.0}, "structure": {"cell": {"a": 7.387}, "sites": [["Ca", "2a", 0, 0, 0], ["Cu", "6b", 0, 0.5, 0.5], ["Ti", "8c", 0.25, 0.25, 0.25], ["O", "24g", 0, 0.1777, 0.3032]], "relaxed_in": "r²SCAN", "starting_structure": "a measured one from the Crystallography Open Database"}, "ground_state": {"method": "r²SCAN", "program": "dft", "energy_above_hull_meV_per_atom": 11, "magnetic_order": "antiferromagnetic"}, "notes_on_the_results": {"notes": ["Three bands of one spin meet at the valence top.", "The gap of these bands, 1.23 eV, is well under HSE06's, 3.23, but HSE06 can overstate the gaps of such compounds, so either may be the nearer.", "The magnetic cell is twice as large as the crystal's primitive cell. That folds the bands, so the next band can be the same one, brought from another wavevector.", "The remaining notes are on the crystal's structure and ground state.", "Without a U, the gap in r²SCAN of a compound with moments on an open d shell can be several times too narrow."]}, "run_times": {"this_property": ["r²SCAN single point with band energies, 8 runs (40 atoms, 108 k-points, spin-polarised): from 18 s (bands at 15 k-points) to 4.2 min (bands at 251 k-points) on 16 vCPUs (AMD EPYC), summing to 13 min.", "BoltzTraP2, band interpolation and Boltzmann transport (40 atoms, 16 bands, 386 irreducible k-points): 11 s on 4 vCPUs (AMD EPYC).", "Together these used 3.5 vCPU-hours."]}}